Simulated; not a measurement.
{"series": "dissociative adsorption, as the reaction changes (crystal: Al₀.₂₅Ga₀.₇₅N; face: (10-10); cover of the other sites: none; at two bonded surface atoms (bare Ga and bare N))", "what_changes": "the reaction", "about": "These values are gathered from the members' own records, and the series may have further members that aren't given here. A pair of members is compared in the methods that have both. The methods disagree on it if two put it in opposite orders, each by more than any stated margin, and it's otherwise too close to tell if one is within that margin. Signs are counted likewise. A percentage is null where the mean size is within the margin. Agreement between methods doesn't show that they're right.", "quantities": [{"quantity": "the adsorption energy, in eV", "methods_and_checks": ["Plane-wave PAW DFT on slabs in the DFT code, with no zero-point terms. A learned potential proposed the structures, r²SCAN+rVV10 converged them, and any other method is a single point on those. This sort of step missed our check against measurements. Against 3 measured activation energies of hydrides' and HCl's sticking on Si(001) and Ge(001), with zero-point terms added and the lowest of our mechanisms for each, r²SCAN+rVV10 was off by 0.33 eV on average (98% of their mean size), and too low in each. On the same structures the error was 0.26 eV (77%) in HSE06-D3(BJ), 0.21 eV (62%) in rev-vdW-DF2, 0.19 eV (57%) in RPBE. An apparent activation energy of sticking is only a rough measure of the saddle's energy from the gas. RPBE has no dispersion term, so can put a state that dispersion binds, as it does a large adsorbed molecule, far too high. The methods' agreement is therefore also counted without it."], "members": [{"member": "Ga(CH₃)₃(g) → Ga(CH₃)₂* + CH₃*", "r²SCAN+rVV10": -1.78, "HSE06-D3(BJ)": -1.93, "rev-vdW-DF2": -1.47, "RPBE": -0.28, "ωB97M-V": -1.84}, {"member": "NH₃(g) → NH₂* + H*", "note": "Its own record lists a doubt. In its lowest product a fragment is also bonded to a further atom of the surface, and other members may have missed such a form.", "r²SCAN+rVV10": -2.02, "HSE06-D3(BJ)": -1.99, "rev-vdW-DF2": -1.87, "RPBE": -1.41, "ωB97M-V": -1.94}], "agreement": {"margin": 0.03, "all methods but RPBE": {"on_each_member's_sign": {"agree": 2, "disagree": 0}, "on_each_pair's_order": {"agree": 1, "disagree": 0}}, "all methods": {"on_each_member's_sign": {"agree": 2, "disagree": 0}, "on_each_pair's_order": {"agree": 1, "disagree": 0}}, "HSE06-D3(BJ) against r²SCAN+rVV10": {"on_each_member's_sign": {"agree": 2, "disagree": 0}, "on_each_pair's_order": {"agree": 1, "disagree": 0}, "mean_difference": -0.06, "mean_absolute_difference_as_percent_of_the_mean_size": 4.7, "mean_absolute_difference_in_changes_between_members_as_percent_of_their_mean_size": 75.0}, "rev-vdW-DF2 against r²SCAN+rVV10": {"on_each_member's_sign": {"agree": 2, "disagree": 0}, "on_each_pair's_order": {"agree": 1, "disagree": 0}, "mean_difference": 0.23, "mean_absolute_difference_as_percent_of_the_mean_size": 12.1, "mean_absolute_difference_in_changes_between_members_as_percent_of_their_mean_size": 66.7}, "ωB97M-V against r²SCAN+rVV10": {"on_each_member's_sign": {"agree": 2, "disagree": 0}, "on_each_pair's_order": {"agree": 1, "disagree": 0}, "mean_difference": 0.01, "mean_absolute_difference_as_percent_of_the_mean_size": 3.7, "mean_absolute_difference_in_changes_between_members_as_percent_of_their_mean_size": 58.3}, "RPBE against r²SCAN+rVV10": {"on_each_member's_sign": {"agree": 2, "disagree": 0}, "on_each_pair's_order": {"agree": 1, "disagree": 0}, "mean_difference": 1.06, "mean_absolute_difference_as_percent_of_the_mean_size": 55.5, "mean_absolute_difference_in_changes_between_members_as_percent_of_their_mean_size": 370.8}}}, {"quantity": "the reaction energy, in eV", "methods_and_checks": ["Plane-wave PAW DFT on slabs in the DFT code, with no zero-point terms. A learned potential proposed the structures, r²SCAN+rVV10 converged them, and any other method is a single point on those. This sort of step missed our check against measurements. Against 3 measured activation energies of hydrides' and HCl's sticking on Si(001) and Ge(001), with zero-point terms added and the lowest of our mechanisms for each, r²SCAN+rVV10 was off by 0.33 eV on average (98% of their mean size), and too low in each. On the same structures the error was 0.26 eV (77%) in HSE06-D3(BJ), 0.21 eV (62%) in rev-vdW-DF2, 0.19 eV (57%) in RPBE. An apparent activation energy of sticking is only a rough measure of the saddle's energy from the gas. RPBE has no dispersion term, so can put a state that dispersion binds, as it does a large adsorbed molecule, far too high. The methods' agreement is therefore also counted without it."], "members": [{"member": "Ga(CH₃)₃(g) → Ga(CH₃)₂* + CH₃*", "r²SCAN+rVV10": -2.61, "HSE06-D3(BJ)": -2.75, "rev-vdW-DF2": -2.32, "RPBE": -1.21, "ωB97M-V": -2.69}, {"member": "NH₃(g) → NH₂* + H*", "note": "Its own record lists a doubt. In its lowest product a fragment is also bonded to a further atom of the surface, and other members may have missed such a form.", "r²SCAN+rVV10": -2.32, "HSE06-D3(BJ)": -2.29, "rev-vdW-DF2": -2.15, "RPBE": -1.69, "ωB97M-V": -2.33}], "agreement": {"margin": 0.03, "all methods but RPBE": {"on_each_member's_sign": {"agree": 2, "disagree": 0}, "on_each_pair's_order": {"agree": 1, "disagree": 0}}, "all methods": {"on_each_member's_sign": {"agree": 2, "disagree": 0}, "on_each_pair's_order": {"agree": 0, "disagree": 1}}, "HSE06-D3(BJ) against r²SCAN+rVV10": {"on_each_member's_sign": {"agree": 2, "disagree": 0}, "on_each_pair's_order": {"agree": 1, "disagree": 0}, "mean_difference": -0.055, "mean_absolute_difference_as_percent_of_the_mean_size": 3.4, "mean_absolute_difference_in_changes_between_members_as_percent_of_their_mean_size": 58.6}, "rev-vdW-DF2 against r²SCAN+rVV10": {"on_each_member's_sign": {"agree": 2, "disagree": 0}, "on_each_pair's_order": {"agree": 1, "disagree": 0}, "mean_difference": 0.23, "mean_absolute_difference_as_percent_of_the_mean_size": 9.3, "mean_absolute_difference_in_changes_between_members_as_percent_of_their_mean_size": 41.4}, "ωB97M-V against r²SCAN+rVV10": {"on_each_member's_sign": {"agree": 2, "disagree": 0}, "on_each_pair's_order": {"agree": 1, "disagree": 0}, "mean_difference": -0.045, "mean_absolute_difference_as_percent_of_the_mean_size": 1.8, "mean_absolute_difference_in_changes_between_members_as_percent_of_their_mean_size": 24.1}, "RPBE against r²SCAN+rVV10": {"on_each_member's_sign": {"agree": 2, "disagree": 0}, "on_each_pair's_order": {"agree": 0, "disagree": 1}, "mean_difference": 1.01, "mean_absolute_difference_as_percent_of_the_mean_size": 41.2, "mean_absolute_difference_in_changes_between_members_as_percent_of_their_mean_size": 265.5}}}]}